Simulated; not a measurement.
{"formula": "LaMg5Ga3", "space_group": "Cmcm", "property": "orbital make-up of the electronic states", "method": {"name": "r²SCAN, with Löwdin's projections of the states", "program": "our DFT code", "known_error": "In our tests on 61 crystals, our DFT code and VASP agreed within 0.05 eV on a centre and 1 point on a share nine times in ten, but another choice of orbitals often changes a share by 10 to 60% of itself, and typically moves a centre by 0.1 eV, or by 0.3 for an early metal's d and 0.7 for a metal's p."}, "notes": ["Our DFT code projects the states on free atoms' orbitals, made orthogonal by Löwdin's method, and our own script averages over energy, so counts and shares are approximate.", "A shell's centre is the mean energy of the middle 80% of its filled states, over all its element's atoms, and its marks are the means around their 10% and 90% points. Its count includes its share of the bonds, so a formally empty shell has one too.", "Energies are from the Fermi level, and states are counted down to −12 eV, or −17 for La 5d, Ga 4s and Ga 4p. A shell may have gaps between its marks, so its centre is a mean and needn't be a level. Weight in a distant band can pull a mark far out, and the centre too.", "Densities of states are of both spins, and are converged to about 5%, except beside narrow peaks and in dips. Those at the Fermi level are averaged over about 0.1 eV, so beside a steep edge they take in its tail.", "The rest of the states lies in shells that aren't named, such as most elements' outer s, or in no orbital, as between the atoms. Most metals' empty p shells aren't projected on, so their neighbours' counts and shares take in part of that weight.", "The d shell of La is wide enough to take in part of the neighbours' states, so its weight in the filled states and at the Fermi level can be too high.", "The f shell of La is empty in the free atom, so its count is mixed in from other states, and its weight in the filled states and at the Fermi level depends much on the projection."], "structure": {"cell": {"a": 4.34, "b": 14.275, "c": 13.12}, "sites": [["La", "4c", 0, 0.1606, 0.25], ["Mg", "4a", 0, 0, 0], ["Mg", "8f", 0, 0.1966, 0.5539], ["Mg", "8f", 0, 0.4352, 0.1421], ["Ga", "4c", 0, 0.866, 0.25], ["Ga", "8f", 0, 0.3846, 0.5681]], "relaxed_in": "r²SCAN", "starting_structure": "a calculated one from the Alexandria database"}, "values": {"filled_shells": {"La 5d": {"electrons_per_atom": 2.1, "centre_eV": -1.85, "lower_mark_eV": -5.7, "upper_mark_eV": -0.4}, "La 4f": {"electrons_per_atom": 0.1, "centre_eV": -1.0, "lower_mark_eV": -3.4, "upper_mark_eV": -0.1}, "Ga 4s": {"electrons_per_atom": 1.5, "centre_eV": -6.3, "lower_mark_eV": -7.9, "upper_mark_eV": -2.7}, "Ga 4p": {"electrons_per_atom": 3.4, "centre_eV": -2.03, "lower_mark_eV": -4.3, "upper_mark_eV": -0.5}}, "states_at_the_fermi_level_per_eV_per_atom": 0.36, "mean_states_per_eV_per_atom_in_ranges_from_the_fermi_level": {"−1.5 to 0 eV": 0.47, "−0.3 to 0 eV": 0.36, "0 to 0.3 eV": 0.35, "0 to 1.5 eV": 0.52}, "shares_at_the_fermi_level_percent": {"Ga 4p": 55, "La 5d": 18, "La 4f": 4, "Ga 4s": 4, "the rest": 18}, "states_at_the_fermi_level_per_eV_per_atom_of_its_element": {"La 5d": 0.59, "La 4f": 0.13, "Ga 4s": 0.044, "Ga 4p": 0.6}}, "ground_state": {"method": "r²SCAN", "program": "our DFT code", "energy_above_hull_meV_per_atom": 93, "magnetic_order": "none"}, "notes_on_the_results": {"notes": ["Within 1.5 eV of the Fermi level the density of states, per eV and atom and averaged over about 0.1 eV, is highest (1.96) at the upper end of that range. Within 1.5 eV of the Fermi level it is lowest (0.33) at +0.35 eV."]}, "run_times": {"this_property": ["Our DFT code, r²SCAN single point with density of states (18 atoms, 243 k-points, 1,280-point k-mesh for the density of states): 1.9 min on 16 vCPUs (Intel Xeon)."]}}